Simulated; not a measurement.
{"formula": "Sr2Zn3In4Al", "space_group": "P-4m2", "property": "relaxed structure and formation energy", "method": {"name": "r²SCAN", "program": "dft", "known_error": "On alloys and other crystals with few anions or none in our tests, it missed measured formation enthalpies by 0.05 eV per atom and volumes by 1.5% on average. Its competing phases and elements may have used any of our builds. Put on one zero, their energies agreed within 0.13 meV per atom in nine of ten, but about one magnetic run in fifty ended in another state."}, "notes": ["A learned potential took the relaxation's first steps, and DFT finished it. No distortion of lower symmetry was looked for, except any that an order of spins or orbitals brings, so the crystal may be unstable against one.", "The hull is built from a list of measured and predicted phases of these elements, in the same method. Most of those were relaxed by a learned potential and then loosely by DFT, which in a few left the potential's cell as it was.", "The states at the Fermi level are averaged over about 0.1 eV.", "A label such as Zn1 counts that element's sites, in the structure's order.", "Our list of phases has no other structure of this formula, so none was compared."], "structure": {"cell": {"a": 4.507, "c": 11.812}, "sites": [["Sr", "2g", 0, 0.5, 0.2498], ["Zn", "1a", 0, 0, 0], ["Zn", "2g", 0, 0.5, 0.6395], ["In", "1c", 0.5, 0.5, 0.5], ["In", "1d", 0, 0, 0.5], ["In", "2g", 0, 0.5, 0.8636], ["Al", "1b", 0.5, 0.5, 0]], "relaxed_in": "r²SCAN", "before_relaxation": {"source": "a calculated one from the Alexandria database", "space_group": "P-4m2", "cell": {"a": 4.595, "c": 11.719}, "sites": [["Sr", "2g", 0, 0.5, 0.2449], ["Zn", "1a", 0, 0, 0], ["Zn", "2g", 0, 0.5, 0.6399], ["In", "1c", 0.5, 0.5, 0.5], ["In", "1d", 0, 0, 0.5], ["In", "2g", 0, 0.5, 0.8658], ["Al", "1b", 0.5, 0.5, 0]]}}, "values": {"formation_energy_eV_per_atom": -0.371, "energy_above_hull_meV_per_atom": 35, "cohesive_energy_eV_per_atom": 2.49, "band_gap_eV": 0.0, "states_at_fermi_level_per_eV_per_atom": 0.33, "unenhanced_sommerfeld_coefficient_mJ_per_K2_per_mol_of_atoms": 0.79, "density_g_per_cm3": 5.94, "volume_Å3_per_atom": 24.0, "magnetic_order": "none", "dimensions_of_bonding": 3, "is_polar": false, "nearest_neighbours_Å": {"Zn–In": 2.65, "In–Al": 2.77, "Sr–Zn": 3.44}, "neighbours": {"Sr": "6 Zn (4 at 3.44 and 2 at 3.71 Å), 8 In (4 at 3.46 and 4 at 3.72 Å) and 2 Al at 3.71 Å", "Zn1": "4 In at 2.77 Å, 4 Al at 3.19 Å and 4 Sr at 3.71 Å [distorted cuboctahedron]", "Zn2": "5 In (1 at 2.65 and 4 at 2.79 Å) and 4 Sr at 3.44 Å", "In1 and In2": "4 Zn at 2.79 Å, 4 In at 3.19 Å and 4 Sr at 3.72 Å [distorted cuboctahedron]", "In3": "3 Zn (1 at 2.65 and 2 at 2.77 Å), 2 Al at 2.77 Å and 4 Sr at 3.46 Å", "Al": "4 In at 2.77 Å, 4 Zn at 3.19 Å and 4 Sr at 3.71 Å [distorted cuboctahedron]"}, "lowest_mixture_of_other_formulas": [{"formula": "SrIn2", "space_group": "P6_3/mmc", "share_of_atoms": 0.417, "formation_energy_eV_per_atom": -0.621, "structure_is_from": "the Materials Project"}, {"formula": "Sr4Zn51", "space_group": "R-3", "share_of_atoms": 0.28, "formation_energy_eV_per_atom": -0.219, "structure_is_from": "the Materials Project"}, {"formula": "SrZnIn3", "space_group": "I4mm", "share_of_atoms": 0.203, "formation_energy_eV_per_atom": -0.421, "structure_is_from": "the Materials Project"}, {"formula": "Al", "share_of_atoms": 0.1}], "energy_above_that_mixture_meV_per_atom": 35}, "notes_on_the_results": {"notes": ["The formation energy is relative to fcc Sr (ferromagnetic in r²SCAN, unlike the real metal; the moments lower that metal by about 8 meV per Sr atom), hcp Zn, tetragonal In and fcc Al.", "No lower state came from starting with parallel spins."]}, "run_times": {"relaxation_and_ground_state": ["The learned potential PET-MAD, first guess at the structure, which DFT may not use (10 atoms): 10 s on 4 vCPUs (AMD EPYC).", "r²SCAN single point, 5 runs (10 atoms): from 15 s (128 k-points, light settings) to 31 s (384 k-points) on 4 vCPUs (AMD EPYC), summing to 1.7 min.", "r²SCAN relaxation, 2 runs (10 atoms): 13 s (192 k-points, 4 steps) and 18 s (384 k-points, 5 steps) on 16 vCPUs (AMD EPYC).", "r²SCAN single point with band energies (10 atoms, 196 k-points, bands at 111 k-points): 15 s on 16 vCPUs (AMD EPYC).", "Together these used 20 vCPU-minutes."]}}